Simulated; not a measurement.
{"formula": "Ir2AgB2", "space_group": "I4/mmm", "property": "plasma frequency and Fermi velocity", "method": {"name": "r²SCAN", "program": "The DFT code and BoltzTraP2 26.3.1", "known_error": "In our tests on 28 metals, its plasma frequencies missed the measured ones by 13% in the median and were mostly too high, most of all in the magnets Fe and FeSn, at 1.7 and 2.6 times the measured."}, "notes": ["BoltzTraP2 interpolated the bands from 302 irreducible k-points. The sums over the Fermi surface are at 300 K, without spin–orbit coupling. The plasma frequency is Drude's, unscreened. All electrons are taken to have one mean free path λ, which isn't calculated. Correlations that make electrons heavier are left out."], "values": {"plasma_frequency_eV": 4.98, "rms_fermi_velocity_1e5_m_per_s": 6.91, "resistivity_times_mean_free_path_1e-16_ohm_m2": 14.6, "lowest_plasma_frequency_eV": 1.61, "highest_plasma_frequency_eV": 5.99, "resistivity_times_mean_free_path_along_best_axis_1e-16_ohm_m2": 10.1, "resistivity_times_mean_free_path_along_worst_axis_1e-16_ohm_m2": 117}, "structure": {"cell": {"a": 2.927, "c": 14.096}, "sites": [["Ir", "4e", 0, 0, 0.3581], ["Ag", "2a", 0, 0, 0], ["B", "4d", 0, 0.5, 0.25]], "relaxed_in": "r²SCAN", "starting_structure": "a calculated one from the Alexandria database"}, "ground_state": {"method": "r²SCAN", "program": "dft", "energy_above_hull_meV_per_atom": 102, "magnetic_order": "none"}, "notes_on_the_results": {"notes": ["The plasma frequency is 5.99 eV in the ab plane and 1.61 along c, with a root mean square of 4.98. On their own k-mesh, these sums have 0.24 states per eV and atom at the Fermi level.", "The resistivity times λ is 10.1 × 10⁻¹⁶ Ω m² in the ab plane and 117 along c, with a harmonic mean of 14.6."]}, "run_times": {"this_property": ["r²SCAN single point with band energies, 3 runs (5 atoms, 800 k-points): from 10 s (bands at 119 k-points) to 16 s (bands at 320 k-points) on 4 vCPUs (Intel Xeon), summing to 42 s.", "BoltzTraP2, band interpolation and Boltzmann transport, 2 runs (5 atoms): 12 s (6 bands, 119 irreducible k-points) and 13 s (5 bands, 302 irreducible k-points) on 4 vCPUs (AMD EPYC).", "Together these used 4.5 vCPU-minutes."]}}